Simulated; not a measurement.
{"formula": "LaVO4", "space_group": "P4/nbm", "property": "band gap's change with temperature", "method": {"name": "the non-adiabatic theory of Allen, Heine and Cardona, with r²SCAN's electrons and harmonic phonons from displaced atoms in a supercell, and a learned potential's thermal expansion", "program": "VASP 6.6.1, with our DFT code for the Born charges, the electronic permittivity and the expansion's effect on the gap; UPET 0.3.1 for the learned potentials; phonopy 4.13.0 to test the phonons; and our own scripts for the force constants, the longest polar waves, Fröhlich's estimate and the expansion", "known_error": "In our tests on tetrahedral group IV, III–V and II–VI semiconductors, 12 slopes near 300 K were typically 12% off measurement, mostly too gentle, and 15 zero-point shifts 40% off (most against the values in Miglio et al., arXiv:2011.12765), mostly too large in size, but other crystals may err far more: in LiH the method missed nearly all of the gap's measured fall from 0 to 300 K."}, "notes": ["Each shift, and each change of the cell, is from the static crystal, whose atoms are at rest. A band edge's shift is positive upward in energy. The edges' wave vectors are the ground state's, and a real or warm crystal may order its valleys otherwise. Excitons, spin–orbit coupling and the phonons' anharmonicity are left out.", "The thermal expansion is by the quasi-harmonic approximation to first order, in the learned potential PET-MAD, on a structure that the potential relaxed and DFT didn't. Its strains are put on the cell that is given, and DFT gives their effect on the gap.", "Such potentials' expansions are typically 10 to 20% off measurement, and sometimes far more, and they often err on which axis expands more.", "The phonons were calculated in one supercell, of 48 atoms and with one wave vector for its electrons, and interpolated to a mesh of 14×14×16, with a correction for longer polar waves.", "A broadening of the levels by 20 meV leaves the polar phonons' part of the slope unsure by about 20%, and usually too steep.", "r²SCAN puts the empty f bands of La too low, so its conduction edge may have more f character than the real one, and shift differently.", "Fröhlich's binding, αħω, is what the field of the polar phonons alone would give a carrier at its band edge, and is only for comparison. Its mass is the square of the mean of √m over directions and over the edge's bands, a polar phonon's energy from the edge.", "The gap at 300 K is the ground state's gap plus the shift, so it has that gap's error.", "The remaining notes are on the crystal's structure and ground state.", "In our tests on thirteen oxides of pentavalent V, the gap in r²SCAN was from 13% narrower than the measured one to 30% wider, and more often wider."], "caution": "The crystal's structure or ground state is in some doubt; see the notes after the results.", "structure": {"origin_choice": 2, "cell": {"a": 5.789, "c": 4.788}, "sites": [["La", "2a", 0.25, 0.25, 0], ["V", "2d", 0.75, 0.25, 0.5], ["O", "8m", 0.0877, 0.9123, 0.2705]], "relaxed_in": "r²SCAN", "starting_structure": "a guess, made by putting other elements into a known structure and scaling its cell"}, "values": {"slope_at_300_K_meV_per_K": -0.85, "zero_point_shift_meV": -498, "shift_at_300_K_meV": -643, "change_from_0_to_300_K_meV": -145, "band_gap_at_300_K_in_r²SCAN_eV": 2.29, "by_vibrations_at_a_fixed_lattice": {"slope_at_300_K_meV_per_K": -0.86, "zero_point_shift_meV": -493, "shift_at_300_K_meV": -641}, "by_thermal_expansion": {"slope_at_300_K_meV_per_K": 0.01, "zero_point_shift_meV": -5, "shift_at_300_K_meV": -2}, "valence_edge_at_a_fixed_lattice": {"at": "Z", "slope_at_300_K_meV_per_K": 0.6, "zero_point_shift_meV": 296, "shift_at_300_K_meV": 403}, "conduction_edge_at_a_fixed_lattice": {"at": "Γ", "slope_at_300_K_meV_per_K": -0.26, "zero_point_shift_meV": -197, "shift_at_300_K_meV": -239}, "frohlich_coupling": {"hole": 4.6, "electron": 2.8}, "frohlich_binding_meV": {"hole": 281, "electron": 166}, "frohlich_mass_m_e": {"hole": 3.7, "electron": 1.3}, "mean_electronic_permittivity": 4.6, "mean_static_permittivity": 16.1, "mean_polar_phonon_meV": 60, "mean_phonon_meV": 46, "rms_displacement_along_one_axis_pm": {"O": {"0 K": 5.9, "300 K": 9.0}, "V": {"0 K": 3.9, "300 K": 7.1}, "La": {"0 K": 3.3, "300 K": 7.0}}, "volume_change_in_a_learned_potential_percent": {"0 K": 0.52, "300 K": 0.93}, "axes_change_at_300_K_in_a_learned_potential_percent": {"a": 0.37, "c": 0.19}}, "measured": ["Measured on LaVO4 (monoclinic monazite, P21/c): band gap 3.4 eV (powder, 300 K, diffuse reflectance).", "Measured on LaVO4 (P21/c): optical gap 3.4 eV (roughly, from a Tauc plot that assumes an indirect gap, at room temperature, by diffuse reflectance, on a polycrystal)."], "ground_state": {"method": "r²SCAN", "program": "our DFT code", "energy_above_hull_meV_per_atom": 69, "band_gap_eV": 2.93, "magnetic_order": "none"}, "notes_on_the_results": {"notes": ["A second learned potential, PET-OMat, gives its own expansion, likewise of a structure that it relaxed, which moves the gap by −6 meV at 0 K and −1 meV at 300 K, with a slope of +0.016 meV/K.", "Halving that mesh moves the shifts at 0 and 300 K by 7 and 12 meV, and the slope by 0.03 meV/K.", "In VASP's runs for the vibrations, the gap between the wave vectors of the ground state's edges is 2.90 eV before any shift.", "The remaining notes are on the crystal's structure and ground state.", "The crystal's relaxation began in space group P2/c with 12 atoms in the primitive cell, and ended within 0.03 Å of the higher symmetry of space group P4/nbm.", "The crystal lies 69 meV per atom above another structure of this formula, one from the Materials Project in space group I4_1/amd.", "Another structure of this formula, a measured one (COD 2300278) in space group P2_1/c, lies 59 meV per atom below the crystal."]}, "run_times": {"this_property": ["Our DFT code, r²SCAN single point, 8 runs (12 atoms): from 11 s (96 k-points) to 26 s (240 k-points) on 4 vCPUs (Intel Xeon), summing to 2.9 min.", "Our DFT code, r²SCAN DFPT permittivity and Born charges with their ground state (12 atoms, 96 k-points): 1.7 min on 16 vCPUs (AMD EPYC).", "The learned potential PET-MAD, relaxation, and quasi-harmonic phonons in supercells (12-atom unit cell): 99 s on 4 vCPUs (Intel Xeon).", "Our DFT code, r²SCAN single point with band energies, 13 runs (12 atoms, 54 k-points): from 7 s (bands at 5 k-points) to 15 s (bands at 10 k-points) on 4 vCPUs (Intel Xeon), summing to 2.7 min.", "The learned potential PET-OMat, relaxation, and quasi-harmonic phonons in supercells (12-atom unit cell): 1.8 min on 4 vCPUs (Intel Xeon)."]}}